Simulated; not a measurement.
{"fragment": "cyclo[CCH2CH2CHCHCH2CH2CH]", "formula": "C8H11", "covered_by": "O*, 4 in the cell, or 3.9 a nm²", "face": "Ir(111)", "about": "Part of a network of reactions for the thermal atomic layer deposition of Ir on itself. The slab was cut from the crystal at rev-vdW-DF2's lattice (a = 3.859 Å), and is 11.1 Å thick, with its lowest 67% of atoms held. In rev-vdW-DF2's tests of this slab with Cl, CO and an adatom, a finer k-mesh than the energies' moved an energy of adsorption by up to 0.02 eV (1.0%), a wider cell (where the site was the same) by 0.05 eV (2.3%), and more held layers by 0.06 eV (2.9%), where the percentages are of those energies' mean size.", "method": "Plane-wave PAW DFT in our DFT code. rev-vdW-DF2 made the structures and vibrations, from starts that learned potentials proposed, and r²SCAN+rVV10, optB88-vdW and RPBE are single points on those structures. optB88-vdW is close kin to rev-vdW-DF2, so their agreement shows little. RPBE has no dispersion, so it binds large fragments too weakly, to the slab and to each other. A star marks what is adsorbed. Energies are electronic, with no zero-point energy unless they say so. PET-MAD ran with D3 dispersion. The slab is Ir96, with its lowest 64 atoms held, in a cell of 1.03 nm² by 27.5 Å, with a dipole correction. Its k-mesh is 2×2 shifted for structures and 3×3 shifted for energies, which are extrapolated from a Gaussian smearing of 0.2 eV. Each energy had a search for lower electronic states. rev-vdW-DF2's also tested for a magnet, and the other methods have spin only where it found one. In a bond or a structure the slab's atoms are marked (s) and the layer's (l), and z is from the slab's highest atom under the layer alone. Atoms count as bonded within 1.22 times the sum of their covalent radii plus 0.1 Å, and hollows of different stacking aren't told apart. Wavenumbers are with the slab held still, so by the reduced mass the stretch of a bond to one of its atoms is too low, by up to about half where that atom is much the lighter. The layer is held still too, so the stretch of a heavy atom's bond to one of its light atoms can be several times too low. The layer's copies are spectators, and whatever the equation names is added to them. Every structure has that same count, which stay whole on the slab but are arranged anew, and its energy is taken against the layer alone, as its own search arranged it, which needn't be the lowest way. What is added can squeeze the spectators into the rest of a small cell, which can cost more than on a wide face at this coverage. Only a metal atom that is added, bare or in a complex, may bond to spectators, and not if one of its ligands is their like. Any other bond to one counts as another species, and so as another step. Whether such a layer would form, or last at a process's temperature, isn't tested here.", "the_layer_alone_in_rev-vdW-DF2": {"copies_by_their_bonds": {"O to 3 Ir": 4}}, "known_errors": ["Against 9 binding energies of H, O and small molecules on Ru, Rh and Ir, derived from measurements, the mean absolute error was 0.33 eV (29% of the mean size) in rev-vdW-DF2, 0.49 (43%) in r²SCAN+rVV10, 0.33 (29%) in optB88-vdW and 0.29 (25%) in RPBE. In rev-vdW-DF2, all of them were too strong. RPBE's error is mostly that of NH₃ and two alkanes, which it binds too weakly or not at all. In rev-vdW-DF2, 7 differences between them of over 0.2 eV (0.61 on average) were 25% off, and 100% had the right sign. So rev-vdW-DF2 missed our pass mark (0.2 eV and 25%, with differences under 50% off and 85% right in sign). Trends between faces are barely tested. No measured case had a halogen, a precursor or a large ligand, or was on Mo or a compound.", "That check is of clean faces. Among spectators only two values were checked, water's binding among O on Ru and CO's barrier to burning among O on Rh (with 0.44 of a layer, against the measured 0.5), and the mean absolute error was 0.18 eV (20% of the mean size) in rev-vdW-DF2, 0.33 (37%) in r²SCAN+rVV10, 0.18 (21%) in optB88-vdW and 0.27 (30%) in RPBE. These are too few for a pass.", "A lower arrangement may exist. A fragment that is no step's reactant has seldom had such a start.", "Of 161 random states and tops on covered faces, a search twice as long from another seed found one lower by over 0.1 eV for 29 (18%), by 1.12 eV at most, and only a higher one for 25. It found one for 1 of the 2 that had none.", "In 14 random cases with no spin in the narrower cells, VASP's r²SCAN+rVV10 gave the saddles' heights over their two ends within 0.008 eV of this program's on average (1.0% of their mean size), and 0.04 eV at worst."], "search": "The learned potential PET-MAD relaxed 72 starts, and then 32 changes to the lowest. Some were set aside, as it broke up (7 starts); it bonded to a spectator (5 starts). Another learned potential relaxed the lowest again. DFT relaxed 5 of the proposed structures.", "reaction": "8 CH4(g) → cyclo[CCH2CH2CHCHCH2CH2CH]* + 10.5 H2(g)", "its_energy_eV": {"covered": {"rev-vdW-DF2": 6.5, "r²SCAN+rVV10": 7.07, "optB88-vdW": 6.6, "RPBE": 9.83, "range": "3.33 eV, 44% of their mean size (0.57 eV without RPBE)", "signs": "agree"}, "clean": {"rev-vdW-DF2": 6.19, "r²SCAN+rVV10": 6.83, "optB88-vdW": 6.29, "RPBE": 9.37}}, "rise_from_the_clean_face_eV": {"rev-vdW-DF2": 0.31, "r²SCAN+rVV10": 0.25, "optB88-vdW": 0.31, "RPBE": 0.46, "range": "0.21 eV, 63% of their mean size (0.06 eV without RPBE)", "signs": "agree"}, "in_rev-vdW-DF2": {"bonded": "C to 2 Ir; C to 1 Ir (×3)", "bonded_on_the_clean_face": "C to 2 Ir; C to 1 Ir (×3)", "bonds_to_the_slab_Å": {"C1–Ir(s)": [2.07, 2.12], "C2–Ir(s)": [2.13], "C10–Ir(s)": [2.15], "C12–Ir(s)": [2.17]}, "own_bonds_Å": {"C1–C2": 1.49, "C2–C4": 1.52, "C4–C7": 1.53, "C7–C10": 1.52, "C10–C12": 1.51, "C12–C14": 1.55, "C1–C17": 1.51, "C14–C17": 1.55}, "bader_charge_e": -0.17, "bader_charges_e": {"C1": -0.18, "C2": -0.1, "C4": 0.04, "C7": 0.04, "C10": -0.09, "C12": -0.1, "C14": 0.05, "C17": 0.04}, "work_function_eV": {"the_layer_alone": 6.01, "with_it": 4.72}, "wavenumbers_cm-1": "111 143 150 185 196 235 273 314 363 393 449 508 526 577 663 672 755 784 803 816 866 941 952 962 975 999 1015 1054 1074 1128 1149 1163 1184 1208 1212 1218 1245 1256 1278 1292 1332 1347 1406 1411 1415 1433 2468 2860 2879 2895 2902 2925 2930 2933 2949 2965 2989", "to_the_nearest_spectators_Å": ["H11–O(l) 2.73", "H3–O(l) 2.87", "C1–O(l) 2.98"], "structure_Å": "C1 0.00 0.00 1.72; C2 0.22 1.44 2.01; H3 1.30 1.58 2.23; C4 -0.52 2.15 3.14; H5 -0.02 3.12 3.30; H6 -0.32 1.55 4.05; C7 -2.03 2.38 3.01; H8 -2.22 3.41 2.68; H9 -2.47 2.31 4.02; C10 -2.83 1.46 2.10; H11 -3.90 1.64 2.32; C12 -2.57 -0.02 2.05; H13 -3.59 -0.52 1.95; C14 -1.82 -0.76 3.18; H15 -2.28 -1.76 3.31; H16 -1.98 -0.21 4.13; C17 -0.31 -0.93 2.87; H18 0.32 -0.70 3.74; H19 -0.11 -1.98 2.57; Ir(s) -1.46 -0.36 0.21; Ir(s) 1.22 -0.41 0.10; Ir(s) -0.03 2.04 -0.02; Ir(s) -2.77 1.97 0.01; O(l) -5.47 3.62 1.30; O(l) 3.98 1.21 1.28; O(l) 2.66 -1.28 1.31"}, "run_times": ["a search for a fragment's layers with the learned potential PET-MAD (114 atoms): 1,346 s on 16 vCPUs (AMD EPYC).", "anneals by molecular dynamics, and relaxations with a learned potential, and not DFT (100 atoms): 142 s on one shared H100.", "relaxations with a learned potential, and not DFT, 2 runs (100 to 119 atoms): 1 s each on one shared H100.", "rev-vdW-DF2 relaxation of a slab in our DFT code, 10 runs (100 to 119 atoms): 65 to 659 s each on 16 vCPUs (AMD EPYC, Intel Xeon).", "rev-vdW-DF2 single point on a slab in our DFT code, with a search for lower electronic states, 3 runs (100 to 119 atoms): 51 to 713 s each on 16 vCPUs (AMD EPYC).", "a search for a fragment's poses with the learned potential PET-MAD (115 atoms): 822 s on 16 vCPUs (AMD EPYC).", "a search for a fragment's poses among spectators with the learned potential PET-MAD (119 atoms): 574 s on 16 vCPUs (AMD EPYC).", "r²SCAN+rVV10 single point on a slab in our DFT code, with a search for lower electronic states, 2 runs (100 to 119 atoms): 220 to 513 s each on 16 vCPUs (AMD EPYC, Intel Xeon).", "optB88-vdW single point on a slab in our DFT code, with a search for lower electronic states, 2 runs (100 to 119 atoms): 72 to 304 s each on 16 vCPUs (AMD EPYC, Intel Xeon).", "RPBE single point on a slab in our DFT code, with a search for lower electronic states, 2 runs (100 to 119 atoms): 43 to 247 s each on 16 vCPUs (AMD EPYC, Intel Xeon).", "rev-vdW-DF2 force constants of an adsorbate by finite differences in our DFT code, 4 runs (119 atoms): 842 to 1,385 s each on 16 vCPUs (AMD EPYC, Intel Xeon)."]}